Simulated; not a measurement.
{"formula": "Li2MnCr2Ti2(PO4)6", "space_group": "P-1", "property": "Bader charges", "method": {"name": "r²SCAN+U (U = 1.7 eV on Mn, 1 eV on Cr and 1.4 eV on Ti), with Bader's analysis of the density", "program": "our DFT code", "known_error": "In our tests on over 100 crystals, our DFT code's and VASP's mean charges of an element differed by 0.01 e in the median, and by about 0.3 e at most, in perchlorates, where our DFT code's match a calculation with all the electrons."}, "notes": ["Sites are numbered by element in the order of the structure's list, and are given only where an element's atoms differ by 0.05 e or more.", "A Bader charge is not an oxidation state: in a salt it's usually smaller, and in an alloy it also counts how the atoms share the space.", "Our own script averages the atoms' charges, and gives any maximum of the density on a bond between two like atoms of a non-metal or metalloid to those atoms.", "The remaining notes are on the crystal's structure and ground state.", "In our tests on oxides, the gap in r²SCAN with a U missed measured ones by 0.5 eV on average, and was about as often too wide as too narrow.", "r²SCAN+U can choose the wrong magnetic order, or give one to a crystal that really has none."], "caution": "The crystal's structure or ground state is in some doubt; see the notes after the results.", "structure": {"cell": {"a": 8.517, "b": 8.518, "c": 8.544, "alpha": 90.51, "beta": 119.81, "gamma": 119.48}, "sites": [["Li", "2i", 0.1477, 0.6725, 0.4395], ["Mn", "1a", 0, 0, 0], ["Cr", "2i", 0.2858, 0.1391, 0.4258], ["Ti", "2i", 0.2873, 0.6384, 0.9221], ["P", "2i", 0.2095, 0.2436, 0.7539], ["P", "2i", 0.2142, 0.4629, 0.2515], ["P", "2i", 0.4994, 0.0395, 0.2502], ["O", "2i", 0.0146, 0.4289, 0.244], ["O", "2i", 0.0345, 0.0706, 0.7655], ["O", "2i", 0.1573, 0.3953, 0.7405], ["O", "2i", 0.2041, 0.2776, 0.2464], ["O", "2i", 0.2037, 0.5044, 0.0739], ["O", "2i", 0.209, 0.1997, 0.583], ["O", "2i", 0.3048, 0.0339, 0.2274], ["O", "2i", 0.3401, 0.7624, 0.7438], ["O", "2i", 0.3556, 0.9686, 0.5551], ["O", "2i", 0.4007, 0.8775, 0.0815], ["O", "2i", 0.4099, 0.6364, 0.432], ["O", "2i", 0.4309, 0.3172, 0.9433]], "relaxed_in": "r²SCAN+U (U = 1.7 eV on Mn, 1 eV on Cr and 1.4 eV on Ti)", "starting_structure": "a calculated one from the Materials Project"}, "values": {"mean_charges_e": {"Li": 0.92, "Mn": 1.63, "Cr": 2.01, "Ti": 2.51, "P": 3.9, "O": -1.5}, "charges_of_unlike_sites_e": {"O1": -1.51, "O2": -1.5, "O3": -1.51, "O4": -1.51, "O5": -1.47, "O6": -1.51, "O7": -1.51, "O8": -1.5, "O9": -1.53, "O10": -1.47, "O11": -1.51, "O12": -1.45}, "mean_basin_volumes_Å3": {"Li": 3.5, "Mn": 11.7, "Cr": 7.7, "Ti": 6.6, "P": 2.8, "O": 15.5}}, "ground_state": {"method": "r²SCAN+U", "program": "our DFT code", "energy_above_hull_meV_per_atom": 5, "magnetic_order": "ferrimagnetic", "kind_of_order_is_decided_in_this_method": false}, "notes_on_the_results": {"notes": ["The remaining notes are on the crystal's structure and ground state.", "The crystal's relaxation began in space group P1 with 37 atoms in the primitive cell, and ended within 0.03 Å of the higher symmetry of space group P-1.", "The magnetic order is undecided, since the lowest states are too close to rank with confidence."]}, "run_times": {"this_property": ["Our DFT code, r²SCAN+U single point with Bader charges (37 atoms, 90 k-points, spin-polarised): 3.5 min on 16 vCPUs (Intel Xeon)."]}}